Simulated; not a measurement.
{"formula": "CdGeAs2", "space_group": "I-42d", "property": "sound speeds, the Debye temperature, and rough estimates of the thermal conductivity", "method": {"name": "Christoffel's equation for sound, starting from the crystal as relaxed in LDA", "program": "dft", "run_in": "LDA", "by_quantity": ["Debye temperature, longitudinal speed of sound, transverse speed of sound: LDA, from the elastic constants"], "in_general": "The elastic constants, from strained cells in the ground state's own method, give the speeds and the Debye temperature. Cahill's model gives the conductivity of a glass, and Slack's formula a rough one for the crystal, with no scattering calculated and the anharmonicity guessed from Poisson's ratio. In our test on 51 measured crystals, with r²SCAN's elastic constants, Slack's was typically off by a factor of 2.6, either way. The ground state's own program gives the stresses. Our own scripts fit the elastic constants to them, and apply the published formulas."}, "values": {"longitudinal_sound_speed_of_a_polycrystal_in_km/s": 4.32, "shear_sound_speed_of_a_polycrystal_in_km/s": 2.33, "Debye_mean_of_the_sound_speeds_in_km/s": 2.57, "highest_sound_speed_in_any_direction_in_km/s": 4.6, "lowest_sound_speed_in_any_direction_in_km/s": 1.83, "acoustic_impedance_of_a_polycrystal_in_MRayl": 24.8, "Debye_temperature_from_the_elastic_constants_in_K": 265, "least_lattice_thermal_conductivity_at_300_K_by_Cahill's_model_in_W/(m_K)": 0.56, "lattice_thermal_conductivity_at_300_K_by_Slack's_formula_in_W/(m_K)": 3.8}, "structure": {"cell": {"a": 5.876, "c": 11.224}, "sites": [["Cd", "4a", 0, 0, 0], ["Ge", "4b", 0, 0, 0.5], ["As", "8d", 0.274, 0.25, 0.125]], "relaxed_in": "LDA", "starting_structure": "a calculated one from the Materials Project"}, "notes_on_the_results": {"notes": ["Sound, from the elastic constants by the DFT code's LDA: in a polycrystal 4.32 km/s lengthwise and 2.33 in shear, from a bulk modulus of 65.5 GPa, a shear modulus of 31.1 GPa and a density of 5.74 g/cm³. Its acoustic impedance is 24.8 MRayl.", "The three waves' speeds in km/s are 4.08, 2.70 and 2.68 along a; 3.88, 2.70 and 2.70 along c. Over all directions they range from 1.83 to 4.60.", "Debye temperature: 265 K, from a mean speed of 2.57 km/s, which is over the single crystal's directions and weights the slowest waves most.", "Cahill's model gives 0.56 W/(m K) at 300 K for the conductivity that its lattice would have as a glass, which is roughly the least that it could have.", "Slack's formula gives 3.8 W/(m K) at 300 K, for 8 atoms in the primitive cell and a Grüneisen parameter of 1.74, which is only guessed from Poisson's ratio, 0.30. No scattering of phonons was calculated."]}, "run_times": {"this_calculation": ["LDA relaxation in a fixed cell for the elastic constants, 4 runs (8 atoms, 12×12×12 k-mesh, 4 steps): 50 s to 2.6 min each on 16 vCPUs, summing to 5.5 min."]}}